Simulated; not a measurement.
{"material": "Si₀.₅₃₁₂₅Ge₀.₄₆₈₇₅/Si₀.₁₈₇₅Ge₀.₈₁₂₅ on Si₀.₅Ge₀.₅(001)", "family": "junctions of silicon, germanium and tin", "design": {"substrate": "Si0.5Ge0.5", "face": "001", "first": "Si0.53125Ge0.46875", "second": "Si0.1875Ge0.8125"}, "junction": "Si₀.₅₃₁₂₅Ge₀.₄₆₈₇₅/Si₀.₁₈₇₅Ge₀.₈₁₂₅ on Si₀.₅Ge₀.₅(001)", "substrate": "Si0.5Ge0.5", "face": "001", "method": "VASP. Each layer is strained to the substrate's lattice and relaxed in r²SCAN+rVV10. Its band edges are HSE06's, plus the shift that spin–orbit coupling gives the valence edge in r²SCAN. A superlattice of the two, relaxed in r²SCAN, lines them up. An alloy's conduction edge is the centre of its lowest unfolded valley. Its valence edge comes from the centre of its cell's three top levels, split again by the standard three-band formula, with its parents' calculated splitting under this strain and the cell's own strength of spin–orbit coupling.", "check_against_measurements": {"summary": "Against 19 measured junctions on (001), the barrier for holes missed by 0.10 eV on average, which passed narrowly. Most were measured by only one laboratory each, 17 have pure silicon as one side, and only three differ in tin, by up to 10%. The four barriers for electrons all join silicon to alloys with at most 35% germanium, so those in germanium-rich or tin alloys are unchecked, as are junctions of germanium with its tin alloys, the (110) face and the gaps.", "properties": {"barrier for holes": {"bar": "met", "least_change_taken_as_resolved": "0.2 eV"}, "barrier for electrons": {"bar": "missed, with only four measured junctions against the six needed, though those were 0.05 eV off on average", "least_change_taken_as_resolved": "0.2 eV"}}}, "limits": "The atoms are at rest and the interfaces abrupt. Each layer is taken as coherent and uniform, whether or not it could be grown so. This method's gaps are mostly too small, by up to about 0.3 eV in cubic III–V compounds, 0.5 in cubic II–VI ones and 0.9 in ZnO, so it can close a narrow gap that is really open. Against the centre of the top levels in cells of 256 atoms, in r²SCAN without spin–orbit coupling, an alloy's valence edge was mostly within 0.04 eV, but up to 0.12 too low in alloys of very unlike anions, whose highest, partly localised level lay up to 0.18 above it. The small cell also mixes the valleys, so the conduction edge can lie 0.3 eV above the cell's lowest level, and is then uncertain by about 0.1.", "definition": "A barrier is the step in energy that a carrier meets in passing from the first layer into the second, as the mean of the superlattice's two interfaces. For electrons it is the second layer's conduction edge less the first's, and for holes the first layer's valence edge less the second's.", "barriers_eV": {"HSE06": {"electrons": 0.206, "holes": -0.317}, "HSE06 with spin–orbit coupling": {"electrons": 0.206, "holes": -0.349}}, "alignment_as_calculated": "of type II, with electrons in the first layer and holes in the second, whose edges lie 0.61 eV apart", "first_layer": {"material": "Si0.53125Ge0.46875", "cell": "one special quasirandom structure of 32 atoms", "unstrained_a_by_Vegards_law_A": 5.534, "mean_strain_in_plane_percent": 0.13, "strain_along_growth_axis_percent": -0.35, "mean_tensile_stress_in_plane_GPa": 0.5, "mean_bond_lengths_A": {"Ge–Ge": 2.438, "Si–Ge": 2.398, "Si–Si": 2.36}, "band_gap_eV": {"HSE06": 1.006, "HSE06 with spin–orbit coupling": 0.955}, "HSE06_valleys_above_conduction_edge_eV": {"Δ": [0.08, 0.08, 0.0], "X": [0.2, 0.21, 0.13], "L": [0.5, 0.52, 0.52, 0.51], "Γ": [1.58]}, "splitting_of_top_two_valence_bands_from_its_parents_under_this_strain_eV": 0.011, "small_cells_own_highest_level_above_the_valence_edge_eV": -0.0, "structure_before_relaxing": {"cell_A": [[7.836, 0.0, 0.0], [0.0, 7.836, 0.0], [0.0, 0.0, 11.055]], "symbols": ["Ge", "Si", "Si", "Ge", "Ge", "Si", "Ge", "Si", "Ge", "Si", "Si", "Si", "Si", "Si", "Ge", "Ge", "Si", "Ge", "Si", "Si", "Si", "Ge", "Ge", "Ge", "Si", "Ge", "Si", "Ge", "Si", "Ge", "Ge", "Si"], "positions_A": [[0.0, 0.0, 0.691], [1.959, 0.0, 2.073], [1.959, 1.959, 3.455], [0.0, 1.959, 4.836], [0.0, 0.0, 6.218], [1.959, 0.0, 7.6], [1.959, 1.959, 8.982], [0.0, 1.959, 10.364], [0.0, 3.918, 0.691], [1.959, 3.918, 2.073], [1.959, 5.877, 3.455], [0.0, 5.877, 4.836], [0.0, 3.918, 6.218], [1.959, 3.918, 7.6], [1.959, 5.877, 8.982], [0.0, 5.877, 10.364], [3.918, 0.0, 0.691], [5.877, 0.0, 2.073], [5.877, 1.959, 3.455], [3.918, 1.959, 4.836], [3.918, 0.0, 6.218], [5.877, 0.0, 7.6], [5.877, 1.959, 8.982], [3.918, 1.959, 10.364], [3.918, 3.918, 0.691], [5.877, 3.918, 2.073], [5.877, 5.877, 3.455], [3.918, 5.877, 4.836], [3.918, 3.918, 6.218], [5.877, 3.918, 7.6], [5.877, 5.877, 8.982], [3.918, 5.877, 10.364]]}, "structure_after_relaxing": {"cell_A": [[7.836, 0.0, 0.0], [0.0, 7.836, 0.0], [0.0, 0.0, 11.029]], "symbols": ["Ge", "Si", "Si", "Ge", "Ge", "Si", "Ge", "Si", "Ge", "Si", "Si", "Si", "Si", "Si", "Ge", "Ge", "Si", "Ge", "Si", "Si", "Si", "Ge", "Ge", "Ge", "Si", "Ge", "Si", "Ge", "Si", "Ge", "Ge", "Si"], "positions_A": [[0.031, 0.03, 0.712], [1.985, -0.001, 2.1], [1.999, 1.962, 3.426], [0.015, 1.985, 4.791], [0.03, -0.03, 6.18], [1.987, 0.001, 7.555], [1.94, 1.963, 8.926], [0.017, 1.959, 10.34], [0.031, 3.889, 0.712], [1.989, 3.918, 2.094], [1.943, 5.873, 3.427], [0.015, 5.851, 4.792], [0.029, 3.946, 6.18], [1.963, 3.918, 7.534], [2.002, 5.874, 8.926], [0.017, 5.878, 10.338], [3.888, -0.028, 0.713], [5.851, -0.001, 2.102], [5.839, 1.962, 3.478], [3.904, 1.96, 4.825], [3.889, 0.028, 6.182], [5.847, 0.001, 7.557], [5.895, 1.964, 8.985], [3.9, 1.963, 10.388], [3.888, 3.946, 0.712], [5.846, 3.918, 2.095], [5.893, 5.872, 3.478], [3.903, 5.877, 4.827], [3.89, 3.891, 6.182], [5.873, 3.918, 7.536], [5.835, 5.873, 8.985], [3.9, 5.874, 10.388]]}}, "second_layer": {"material": "Si0.1875Ge0.8125", "cell": "one special quasirandom structure of 32 atoms", "unstrained_a_by_Vegards_law_A": 5.609, "mean_strain_in_plane_percent": -1.21, "strain_along_growth_axis_percent": 0.76, "mean_tensile_stress_in_plane_GPa": -1.8, "mean_bond_lengths_A": {"Ge–Ge": 2.43, "Si–Ge": 2.392, "Si–Si": 2.352}, "band_gap_eV": {"HSE06": 0.895, "HSE06 with spin–orbit coupling": 0.812}, "HSE06_valleys_above_conduction_edge_eV": {"Δ": [0.0, 0.0, 0.17], "X": [0.12, 0.13, 0.26], "L": [0.12, 0.14, 0.14, 0.13], "Γ": [0.69]}, "splitting_of_top_two_valence_bands_from_its_parents_under_this_strain_eV": 0.088, "small_cells_own_highest_level_above_the_valence_edge_eV": -0.002, "structure_before_relaxing": {"cell_A": [[7.836, 0.0, 0.0], [0.0, 7.836, 0.0], [0.0, 0.0, 11.347]], "symbols": ["Ge", "Ge", "Si", "Ge", "Si", "Ge", "Ge", "Ge", "Ge", "Ge", "Ge", "Ge", "Si", "Ge", "Ge", "Ge", "Ge", "Si", "Ge", "Ge", "Ge", "Ge", "Ge", "Ge", "Ge", "Ge", "Si", "Ge", "Ge", "Si", "Ge", "Ge"], "positions_A": [[0.0, 0.0, 0.709], [1.959, 0.0, 2.128], [1.959, 1.959, 3.546], [0.0, 1.959, 4.964], [0.0, 0.0, 6.383], [1.959, 0.0, 7.801], [1.959, 1.959, 9.22], [0.0, 1.959, 10.638], [0.0, 3.918, 0.709], [1.959, 3.918, 2.128], [1.959, 5.877, 3.546], [0.0, 5.877, 4.964], [0.0, 3.918, 6.383], [1.959, 3.918, 7.801], [1.959, 5.877, 9.22], [0.0, 5.877, 10.638], [3.918, 0.0, 0.709], [5.877, 0.0, 2.128], [5.877, 1.959, 3.546], [3.918, 1.959, 4.964], [3.918, 0.0, 6.383], [5.877, 0.0, 7.801], [5.877, 1.959, 9.22], [3.918, 1.959, 10.638], [3.918, 3.918, 0.709], [5.877, 3.918, 2.128], [5.877, 5.877, 3.546], [3.918, 5.877, 4.964], [3.918, 3.918, 6.383], [5.877, 3.918, 7.801], [5.877, 5.877, 9.22], [3.918, 5.877, 10.638]]}, "structure_after_relaxing": {"cell_A": [[7.836, 0.0, 0.0], [0.0, 7.836, 0.0], [0.0, 0.0, 11.303]], "symbols": ["Ge", "Ge", "Si", "Ge", "Si", "Ge", "Ge", "Ge", "Ge", "Ge", "Ge", "Ge", "Si", "Ge", "Ge", "Ge", "Ge", "Si", "Ge", "Ge", "Ge", "Ge", "Ge", "Ge", "Ge", "Ge", "Si", "Ge", "Ge", "Si", "Ge", "Ge"], "positions_A": [[-0.031, -0.001, 0.736], [1.955, 0.026, 2.148], [1.949, 1.962, 3.551], [0.018, 1.96, 4.969], [-0.001, 0.001, 6.344], [1.93, -0.004, 7.742], [1.951, 1.955, 9.179], [-0.014, 1.957, 10.603], [-0.001, 3.917, 0.717], [1.955, 3.89, 2.148], [1.95, 5.873, 3.55], [-0.034, 5.878, 4.969], [-0.029, 3.919, 6.361], [1.932, 3.922, 7.744], [1.952, 5.881, 9.179], [-0.004, 5.878, 10.602], [3.95, -0.001, 0.737], [5.882, -0.025, 2.149], [5.886, 1.933, 3.524], [3.898, 1.961, 4.922], [3.917, 0.001, 6.345], [5.904, 0.005, 7.741], [5.885, 1.986, 9.148], [3.931, 1.957, 10.592], [3.919, 3.917, 0.718], [5.881, 3.945, 2.149], [5.887, 5.902, 3.525], [3.952, 5.878, 4.922], [3.948, 3.919, 6.361], [5.904, 3.915, 7.742], [5.886, 5.851, 9.148], [3.924, 5.878, 10.591]]}}, "superlattice_before_relaxing": {"cell_A": [[7.836, 0.0, 0.0], [0.0, 7.836, 0.0], [0.0, 0.0, 33.499]], "symbols": ["Ge", "Si", "Si", "Ge", "Ge", "Si", "Ge", "Si", "Ge", "Si", "Si", "Si", "Si", "Si", "Ge", "Ge", "Si", "Ge", "Si", "Si", "Si", "Ge", "Ge", "Ge", "Si", "Ge", "Si", "Ge", "Si", "Ge", "Ge", "Si", "Ge", "Si", "Si", "Ge", "Ge", "Si", "Si", "Si", "Si", "Ge", "Si", "Si", "Si", "Ge", "Si", "Ge", "Ge", "Ge", "Si", "Ge", "Si", "Ge", "Ge", "Ge", "Ge", "Ge", "Ge", "Ge", "Si", "Ge", "Ge", "Ge", "Ge", "Si", "Ge", "Ge", "Ge", "Ge", "Ge", "Ge", "Ge", "Ge", "Si", "Ge", "Ge", "Si", "Ge", "Ge", "Ge", "Ge", "Si", "Ge", "Ge", "Ge", "Ge", "Ge", "Ge", "Si", "Ge", "Ge", "Ge", "Ge", "Si", "Ge"], "positions_A": [[0.031, 0.03, 0.712], [1.985, 7.835, 2.1], [1.999, 1.962, 3.426], [0.015, 1.985, 4.791], [0.03, 7.807, 6.18], [1.987, 0.001, 7.555], [1.94, 1.963, 8.926], [0.017, 1.959, 10.34], [0.031, 3.889, 0.712], [1.989, 3.918, 2.094], [1.943, 5.873, 3.427], [0.015, 5.851, 4.792], [0.029, 3.946, 6.18], [1.963, 3.918, 7.534], [2.002, 5.874, 8.926], [0.017, 5.878, 10.338], [3.888, 7.808, 0.713], [5.851, 7.835, 2.102], [5.839, 1.962, 3.478], [3.904, 1.96, 4.825], [3.889, 0.028, 6.182], [5.847, 0.001, 7.557], [5.895, 1.964, 8.985], [3.9, 1.963, 10.388], [3.888, 3.946, 0.712], [5.846, 3.918, 2.095], [5.893, 5.872, 3.478], [3.903, 5.877, 4.827], [3.89, 3.891, 6.182], [5.873, 3.918, 7.536], [5.835, 5.873, 8.985], [3.9, 5.874, 10.388], [0.031, 0.03, 11.742], [1.985, 7.835, 13.129], [1.999, 1.962, 14.455], [0.015, 1.985, 15.821], [0.031, 3.889, 11.741], [1.989, 3.918, 13.123], [1.943, 5.873, 14.456], [0.015, 5.851, 15.821], [3.888, 7.808, 11.743], [5.851, 7.835, 13.131], [5.839, 1.962, 14.507], [3.904, 1.96, 15.854], [3.888, 3.946, 11.741], [5.846, 3.918, 13.125], [5.893, 5.872, 14.508], [3.903, 5.877, 15.856], [7.805, 7.835, 17.28], [1.955, 0.026, 18.692], [1.949, 1.962, 20.095], [0.018, 1.96, 21.513], [7.835, 0.001, 22.888], [1.93, 7.832, 24.286], [1.951, 1.955, 25.723], [7.823, 1.957, 27.146], [7.835, 3.917, 17.261], [1.955, 3.89, 18.692], [1.95, 5.873, 20.094], [7.802, 5.878, 21.512], [7.808, 3.919, 22.905], [1.932, 3.922, 24.288], [1.952, 5.881, 25.722], [7.832, 5.878, 27.146], [3.95, 7.835, 17.281], [5.882, 7.811, 18.693], [5.886, 1.933, 20.068], [3.898, 1.961, 21.466], [3.917, 0.001, 22.889], [5.904, 0.005, 24.285], [5.885, 1.986, 25.691], [3.931, 1.957, 27.135], [3.919, 3.917, 17.262], [5.881, 3.945, 18.693], [5.887, 5.902, 20.069], [3.952, 5.878, 21.465], [3.948, 3.919, 22.905], [5.904, 3.915, 24.285], [5.886, 5.851, 25.692], [3.924, 5.878, 27.135], [7.805, 7.835, 28.584], [1.955, 0.026, 29.996], [1.949, 1.962, 31.398], [0.018, 1.96, 32.816], [7.835, 3.917, 28.565], [1.955, 3.89, 29.995], [1.95, 5.873, 31.398], [7.802, 5.878, 32.816], [3.95, 7.835, 28.584], [5.882, 7.811, 29.996], [5.886, 1.933, 31.371], [3.898, 1.961, 32.769], [3.919, 3.917, 28.565], [5.881, 3.945, 29.996], [5.887, 5.902, 31.372], [3.952, 5.878, 32.769]]}, "superlattice_after_relaxing": {"cell_A": [[7.836, 0.0, 0.0], [0.0, 7.836, 0.0], [0.0, 0.0, 33.499]], "symbols": ["Ge", "Si", "Si", "Ge", "Ge", "Si", "Ge", "Si", "Ge", "Si", "Si", "Si", "Si", "Si", "Ge", "Ge", "Si", "Ge", "Si", "Si", "Si", "Ge", "Ge", "Ge", "Si", "Ge", "Si", "Ge", "Si", "Ge", "Ge", "Si", "Ge", "Si", "Si", "Ge", "Ge", "Si", "Si", "Si", "Si", "Ge", "Si", "Si", "Si", "Ge", "Si", "Ge", "Ge", "Ge", "Si", "Ge", "Si", "Ge", "Ge", "Ge", "Ge", "Ge", "Ge", "Ge", "Si", "Ge", "Ge", "Ge", "Ge", "Si", "Ge", "Ge", "Ge", "Ge", "Ge", "Ge", "Ge", "Ge", "Si", "Ge", "Ge", "Si", "Ge", "Ge", "Ge", "Ge", "Si", "Ge", "Ge", "Ge", "Ge", "Ge", "Ge", "Si", "Ge", "Ge", "Ge", "Ge", "Si", "Ge"], "positions_A": [[0.024, 0.006, 0.723], [1.986, 7.829, 2.099], [1.996, 1.966, 3.415], [0.02, 1.987, 4.795], [0.032, 7.804, 6.18], [1.988, 0.0, 7.558], [1.94, 1.964, 8.928], [0.019, 1.961, 10.344], [0.018, 3.912, 0.709], [1.991, 3.924, 2.075], [1.95, 5.869, 3.425], [0.016, 5.849, 4.787], [0.031, 3.948, 6.181], [1.963, 3.919, 7.535], [2.002, 5.872, 8.927], [0.019, 5.876, 10.343], [3.895, 7.83, 0.725], [5.85, 7.842, 2.115], [5.843, 1.964, 3.491], [3.898, 1.961, 4.823], [3.887, 0.03, 6.183], [5.846, 0.002, 7.56], [5.896, 1.966, 8.991], [3.898, 1.966, 10.394], [3.9, 3.924, 0.7], [5.842, 3.911, 2.101], [5.887, 5.871, 3.48], [3.903, 5.875, 4.833], [3.888, 3.888, 6.185], [5.874, 3.918, 7.536], [5.834, 5.871, 8.99], [3.896, 5.87, 10.393], [0.034, 0.031, 11.743], [1.988, 7.838, 13.133], [2.002, 1.95, 14.481], [-0.002, 1.95, 15.82], [0.037, 3.887, 11.75], [1.986, 3.916, 13.151], [1.94, 5.885, 14.47], [0.011, 5.885, 15.833], [3.885, 7.807, 11.74], [5.847, 7.833, 13.122], [5.836, 1.956, 14.497], [3.922, 1.951, 15.863], [3.882, 3.947, 11.757], [5.849, 3.921, 13.129], [5.897, 5.88, 14.509], [3.909, 5.884, 15.851], [7.817, 7.812, 17.254], [1.948, 0.027, 18.694], [1.939, 1.966, 20.089], [0.015, 1.961, 21.51], [7.834, -0.001, 22.88], [1.929, 7.832, 24.281], [1.948, 1.955, 25.723], [7.82, 1.959, 27.156], [7.841, 3.942, 17.223], [1.948, 3.89, 18.679], [1.95, 5.87, 20.088], [7.799, 5.876, 21.502], [7.806, 3.92, 22.899], [1.93, 3.922, 24.282], [1.949, 5.881, 25.722], [7.829, 5.876, 27.156], [3.939, 7.86, 17.284], [5.889, 7.81, 18.672], [5.896, 1.933, 20.048], [3.901, 1.962, 21.447], [3.919, 0.003, 22.879], [5.906, 0.004, 24.28], [5.889, 1.987, 25.687], [3.935, 1.958, 27.128], [3.914, 3.893, 17.252], [5.889, 3.946, 18.668], [5.886, 5.902, 20.051], [3.955, 5.876, 21.456], [3.95, 3.917, 22.897], [5.906, 3.914, 24.28], [5.888, 5.849, 25.688], [3.926, 5.876, 27.127], [7.799, 7.836, 28.597], [1.968, 0.026, 29.985], [1.974, 1.953, 31.395], [0.029, 1.953, 32.771], [7.833, 3.917, 28.587], [1.97, 3.891, 30.002], [1.968, 5.882, 31.396], [7.81, 5.884, 32.784], [3.955, 7.834, 28.571], [5.867, 7.811, 30.008], [5.861, 1.93, 31.391], [3.887, 1.95, 32.834], [3.922, 3.918, 28.558], [5.866, 3.945, 30.013], [5.866, 5.906, 31.392], [3.942, 5.887, 32.824]]}, "run_times": ["r²SCAN+rVV10 relaxation of a strained layer in VASP, 2 runs (32 atoms): 1,886 to 4,463 s each on 16 vCPUs (AMD EPYC).", "r²SCAN and HSE06 levels of a strained layer in VASP, 2 runs (32 atoms): 1,821 to 2,096 s each on 16 vCPUs (AMD EPYC).", "r²SCAN levels of a strained layer, without and with spin–orbit coupling, in VASP, 2 runs (32 atoms): 582 to 638 s each on 16 vCPUs (AMD EPYC, Intel Xeon).", "r²SCAN relaxation of the superlattice in VASP (96 atoms): 675 s on 60 vCPUs (Intel Xeon)."]}